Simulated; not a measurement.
{"material": "amorphous ZrSiO₄", "defect": "interstitial H", "method": "These results are calculated by density functional theory, in the hybrid HSE06 unless a key names another functional. The film is modelled by 6 periodic cells, with no surface, which were chosen from 8 for a low energy, a wide gap and few dangling bonds. First the learned potential PET-MAD-S 1.6 quenched them from the melt at about 70 K/ps, with springs to keep hot anions from pairing. r²SCAN then aged each by keeping whichever of over 100 local disturbances lowered it, and r²SCAN+rVV10 relaxed it to zero stress. Plain r²SCAN then relaxed its atoms once more. Each site is a random hollow of a cell. The film only relaxes about the defect, and isn't melted or annealed with it, so an impurity that was there during growth may be bonded otherwise. The search can move the defect by a bond or more, and to another place at each charge. Our plane-wave PAW DFT code relaxed each charge at fixed volume and spin, first in r²SCAN (500 eV) from distorted starts and from the neighbouring charges' structures, and then in HSE06 (450 eV) from the best of those, at Γ. Spin–orbit coupling and zero-point motion are left out. Charged cells have Kumagai and Oba's correction, and vertical levels that of Gake et al., both in our own code, with the film's dielectric constants from perturbation theory in r²SCAN, at Γ in one to three of its cells.", "known_error": "In our tests, mostly on vacancies, H and main-group guests in oxides and nitrides, a site's thermodynamic level in HSE06 moved by 0.05 eV in VASP at the same structures (root mean square), by 0.2 in a cell four times as large, and by 0.2 with 60% more starts, which moved a mean of six sites by 0.1. Most hardly moved, and a few by 1 eV or more. Those starts moved HSE06's vertical levels by 0.4 eV, and formation energies in both HSE06 and r²SCAN by 0.2, apart from two sites in Si₃N₄. Where we compared them, HSE06's gaps of such cells lay from about 1.5 eV under measured ones (SiO₂ and AlN) to about 1 over (Nb₂O₅), so whether a level near an edge is in a real film's gap isn't settled.", "check_against_measurements": "In HSE06, eleven vertical levels in amorphous oxides were 0.9 eV from measured absorption, photoemission and detrapping energies (root mean square), which misses our bar of 0.6, though an absorption also has the attraction that these leave out. The error in a change was 1.2 eV, against 2.1 for predicting none. HSE06's thermodynamic levels in two silicate glasses failed against redox potentials in melts: under 80% of pairs were in order, and changes were worse than predicting none. A melt compensates each charge and these cells don't, and the errors follow the defect's charge, by about 1 eV for each unit.", "definitions": "A level is the Fermi level at which two relaxed charges are equal in energy, whatever barrier lies between them. A vertical level keeps the atoms of its first charge, and has no attraction between electron and hole. Each method's edges are its own highest filled and lowest empty levels of the same cell with nothing added. They can be tail states, and they and the film's own traps can lie on the miscoordinated atoms that a fast quench leaves. U is the level at which a charge gains an electron less that at which it loses one. It is given only at sites where every carrier is on or beside the defect, so its mean needn't be the difference of the mean levels. A carrier counts as spread if under about half of it lies in a sphere of 15 atoms' volume. So small a cell can't hold a shallow, hydrogen-like state. A state with no unpaired electron is spin-restricted. Each method has its own state of each charge, which is the lowest that it found, except that one with a spread carrier has to be 0.7 eV lower to count, and one with a carrier trapped elsewhere 0.5 eV. Charges that weren't tried can be lower, as the film itself can trap further carriers. A bond is any contact within 0.45 Å of the covalent radii's sum that no third atom bridges at over 80°. Formation energies have the Fermi level at the method's own valence edge, and exchange atoms with H₂ molecules. They leave out what the glass itself gained, where undoing the defect shows a gain. An atom's spin or share is that in its Voronoi cell.", "charges_tried": ["+1", "0", "−1"], "site": "3 of 6", "place_angstrom": [2.12, 4.11, 6.78], "the_host_cells_atoms_by_number_of_bonds_in_r2scan": {"O": {"2": 35, "3": 36, "4": 1}, "Si": {"4": 18}, "Zr": {"5": 2, "6": 12, "7": 4}}, "structure_before_relaxing_made_from_the_r2scan_host": {"lattice_angstrom": [[10.848, -0.002, -0.094], [0.002, 11.508, -0.171], [-0.094, -0.176, 11.243]], "positions_angstrom": {"O1": [0.78, 3.13, 5.16], "O2": [8.02, 4.83, 6.69], "O3": [3.99, 6.51, 6.01], "O4": [7.89, 0.67, 5.81], "O5": [2.69, 11.34, 8.39], "O6": [3.62, 6.67, 0.74], "O7": [9.21, 7.22, 9.17], "O8": [5.0, 9.96, 8.96], "O9": [8.06, 8.43, 2.76], "O10": [6.27, 6.5, 0.48], "O11": [8.39, 2.78, 8.98], "O12": [2.01, 3.77, 9.98], "O13": [9.93, 1.72, 6.6], "O14": [1.41, 6.09, 8.55], "O15": [4.26, 0.64, 5.85], "O16": [6.31, 8.15, 7.55], "O17": [3.59, 4.4, 3.79], "O18": [5.92, 10.49, 6.37], "O19": [2.33, 8.51, 7.72], "O20": [8.98, 3.4, 0.19], "O21": [10.34, 4.21, 2.33], "O22": [10.35, 4.62, 9.74], "O23": [9.97, 0.84, 4.06], "O24": [1.38, 7.99, 1.55], "O25": [10.65, 4.18, 7.25], "O26": [-0.04, 9.41, 8.21], "O27": [10.43, 7.43, 3.07], "O28": [1.72, 0.41, 10.93], "O29": [10.73, 1.99, 9.95], "O30": [5.35, 2.07, 4.16], "O31": [4.7, 7.31, 9.29], "O32": [9.02, 5.8, 1.0], "O33": [6.46, 0.85, 8.43], "O34": [1.26, 10.71, 3.89], "O35": [2.81, 1.86, 3.83], "O36": [6.04, 3.16, 10.44], "O37": [8.55, 5.71, 4.28], "O38": [10.49, 9.04, 5.04], "O39": [7.59, 8.79, 5.36], "O40": [4.85, 2.76, 1.59], "O41": [5.09, 6.25, 2.82], "O42": [9.86, 6.91, 6.44], "O43": [4.05, 2.05, 8.38], "O44": [5.1, 8.67, 1.5], "O45": [7.59, 5.12, 9.41], "O46": [1.25, 6.22, -0.11], "O47": [9.02, -0.09, 9.77], "O48": [3.81, 4.74, 8.21], "O49": [2.45, 8.43, 10.49], "O50": [1.62, 5.68, 3.09], "O51": [8.16, 10.02, 7.68], "O52": [7.44, 3.96, 2.23], "O53": [3.29, 8.52, 3.32], "O54": [0.8, 0.64, 2.0], "O55": [7.84, 10.41, 0.95], "O56": [4.06, 1.56, -0.35], "O57": [8.59, 3.05, 4.76], "O58": [6.32, 4.44, 4.81], "O59": [9.15, 1.08, 1.29], "O60": [1.45, 2.14, 7.64], "O61": [3.57, 10.86, 1.86], "O62": [10.12, 10.1, 2.32], "O63": [6.59, 1.1, 0.5], "O64": [7.26, 12.07, 2.9], "O65": [7.05, 8.5, 10.0], "O66": [6.07, 3.52, 7.81], "O67": [5.33, 10.14, 3.67], "O68": [1.95, 2.95, 1.56], "O69": [1.73, 7.52, 5.07], "O70": [9.23, 8.39, 0.35], "O71": [3.9, 3.2, 6.08], "O72": [0.03, 9.95, 10.64], "Si73": [4.3, 9.6, 2.57], "Si74": [7.0, 9.33, 6.71], "Si75": [9.64, 3.15, 10.04], "Si76": [2.3, 7.48, 0.33], "Si77": [6.91, 3.65, 9.17], "Si78": [5.07, 7.05, 1.38], "Si79": [0.38, 2.84, 6.69], "Si80": [5.72, 8.52, 9.04], "Si81": [8.79, 9.31, 1.65], "Si82": [0.07, 11.42, 3.08], "Si83": [4.45, 3.42, 7.59], "Si84": [8.87, 4.24, 1.58], "Si85": [7.67, 0.48, 1.53], "Si86": [1.13, 5.06, 9.76], "Si87": [9.09, 1.59, 5.17], "Si88": [3.94, 2.0, 4.99], "Si89": [7.89, 4.5, 5.12], "Si90": [5.47, 2.21, 0.18], "Zr91": [10.52, 0.35, 11.28], "Zr92": [8.9, 7.65, 4.44], "Zr93": [1.15, 8.77, 3.56], "Zr94": [3.38, 6.45, 4.18], "Zr95": [7.85, 6.7, 10.78], "Zr96": [2.25, 1.83, 9.44], "Zr97": [9.21, 9.27, 9.5], "Zr98": [0.13, 6.18, 1.83], "Zr99": [3.42, 6.66, 7.9], "Zr100": [1.64, 3.61, 3.38], "Zr101": [9.36, 5.58, 7.84], "Zr102": [8.28, 0.62, 8.04], "Zr103": [1.72, 9.8, 9.26], "Zr104": [4.66, 0.03, 7.9], "Zr105": [5.54, 4.06, 3.07], "Zr106": [2.9, 1.21, 1.49], "Zr107": [0.54, 8.17, 6.65], "Zr108": [6.13, 11.68, 4.51], "H109": [2.12, 4.11, 6.78]}}, "gap_in_hse06_ev": 5.61, "gap_in_r2scan_ev": 4.39, "levels": [{"charges": "+1/0", "above_valence_edge_in_hse06_ev": 4.68, "below_conduction_edge_in_hse06_ev": 0.93, "above_valence_edge_in_r2scan_ev": 3.84, "notes_on_hse06": ["Here the spin changes on the atoms beside the H, and hardly on the H itself."]}, {"charges": "0/−1", "above_valence_edge_in_hse06_ev": 3.54, "below_conduction_edge_in_hse06_ev": 2.07, "above_valence_edge_in_r2scan_ev": 2.6, "notes_on_hse06": ["Here the spin changes on the atoms beside the H, and hardly on the H itself."]}, {"charges": "+1/−1", "above_valence_edge_in_hse06_ev": 4.11, "below_conduction_edge_in_hse06_ev": 1.5, "above_valence_edge_in_r2scan_ev": 3.22}], "vertical_levels": [{"from_charge": "0", "to_charge": "+1", "above_valence_edge_in_hse06_ev": 3.33, "below_conduction_edge_in_hse06_ev": 2.28}, {"from_charge": "−1", "to_charge": "0", "above_valence_edge_in_hse06_ev": 0.43, "below_conduction_edge_in_hse06_ev": 5.18}], "u_by_charge_in_hse06_ev": {"0": -1.14}, "states_in_hse06": [{"charge": "+1", "unpaired_electrons": 0, "carriers": "on or beside the defect", "lowest_of_the_charges_tried_at_fermi_levels": "below 4.11 eV", "formation_energy_in_hse06_ev": -3.58, "formation_energy_in_r2scan_ev": -2.72, "correction_included_in_hse06_ev": 0.17, "bonds_of_the_added_H": "O at 0.97 Å", "unpaired_electrons_tried_in_either_method": [0], "starts": {"HSE06": 1, "r²SCAN": 23}, "largest_force_ev_per_angstrom": 0.025, "relaxed_positions_of_atoms_that_moved_over_0.15_angstrom": {"O3": [4.15, 6.43, 5.97], "O55": [7.71, 10.38, 1.04], "Zr94": [3.33, 6.45, 4.03], "H109": [4.95, 5.88, 5.94]}}, {"charge": "0", "unpaired_electrons": 1, "carriers": "on or beside the defect", "formation_energy_in_hse06_ev": 1.1, "formation_energy_in_r2scan_ev": 1.12, "bonds_of_the_added_H": "O at 0.97 Å", "atoms_with_most_spin": [{"atom": "Zr94", "spin": 0.51, "from_the_added_atom_angstrom": 2.6, "bonds": "O at 2.14, O at 2.15, O at 2.15, O at 2.17, O at 2.21, O at 2.21 Å"}, {"atom": "Zr93", "spin": 0.18, "from_the_added_atom_angstrom": 5.2, "bonds": "O at 1.99, O at 2.08, O at 2.14, O at 2.15, O at 2.15, O at 2.21 Å"}], "other_minima": [{"uncorrected_energy_over_this_in_hse06_ev": 0.66, "unpaired_electrons": 1}, {"uncorrected_energy_over_this_in_hse06_ev": 1.52, "unpaired_electrons": 1}], "unpaired_electrons_tried_in_either_method": [1], "starts": {"HSE06": 3, "r²SCAN": 27}, "largest_force_ev_per_angstrom": 0.014, "relaxed_positions_of_atoms_that_moved_over_0.15_angstrom": {"O3": [4.31, 6.45, 5.91], "O9": [8.11, 8.27, 2.73], "O27": [10.53, 7.34, 3.16], "O31": [4.66, 7.32, 9.13], "O38": [10.6, 8.92, 5.12], "O50": [1.65, 5.57, 2.98], "O55": [7.65, 10.38, 1.11], "O69": [1.91, 7.37, 5.36], "Zr93": [1.27, 8.59, 3.72], "Zr94": [3.33, 6.46, 3.99], "Zr107": [0.55, 8.06, 6.76], "H109": [5.11, 5.91, 5.86]}}, {"charge": "−1", "unpaired_electrons": 0, "lowest_of_the_charges_tried_at_fermi_levels": "above 4.11 eV", "formation_energy_in_hse06_ev": 4.64, "formation_energy_in_r2scan_ev": 3.72, "correction_included_in_hse06_ev": 0.13, "bonds_of_the_added_H": "Zr at 1.96, Zr at 2.02 Å", "unpaired_electrons_tried_in_either_method": [0], "starts": {"HSE06": 1, "r²SCAN": 16}, "largest_force_ev_per_angstrom": 0.015, "relaxed_positions_of_atoms_that_moved_over_0.15_angstrom": {"O3": [4.51, 6.72, 5.68], "O12": [1.93, 3.87, 9.74], "O14": [0.73, 6.22, 8.55], "O16": [6.12, 8.2, 7.56], "O19": [2.57, 8.44, 7.71], "O22": [10.24, 4.6, 9.89], "O25": [10.6, 3.98, 7.45], "O26": [0.08, 9.11, 8.14], "O38": [10.67, 8.77, 5.15], "O39": [7.59, 8.63, 5.43], "O42": [9.9, 6.74, 6.41], "O48": [3.95, 4.93, 8.09], "O55": [7.69, 10.34, 1.12], "O59": [9.12, 0.92, 1.2], "O60": [1.42, 1.97, 7.61], "O69": [1.91, 7.48, 4.97], "O72": [0.09, 9.96, 10.48], "Si86": [0.97, 5.13, 9.7], "Zr92": [9.03, 7.6, 4.54], "Zr97": [9.31, 9.22, 9.36], "Zr99": [3.95, 6.84, 7.56], "Zr103": [1.78, 9.71, 9.14], "Zr107": [0.85, 7.65, 6.75], "H109": [2.25, 6.2, 6.82]}}]}